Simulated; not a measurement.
{"formula": "La6RhZn", "space_group": "I4/mmm", "property": "electric field gradients and quadrupole couplings", "method": {"name": "r²SCAN", "program": "dft", "known_error": "These runs use the DFT code's usual PAW data, as the ground state did."}, "notes": ["The gradients are for atoms at rest. Vzz is the tensor's principal value of largest size. A coupling is the size of eQVzz/h, for the isotope's tabulated quadrupole moment Q (Stone, IAEA, INDC(NDS)-0833, 2021). A site's number counts its element's sites in the structure's order.", "The gradients are those of the magnetic state, whose order, uneven filling of the orbitals or slight distortion can give a site a gradient or an asymmetry that the structure's symmetry forbids. Where it makes a site's atoms differ, the largest is given. An NQR line leaves out the hyperfine field of that order, which would split it.", "The remaining notes are on the crystal's structure and ground state.", "r²SCAN can give a metal moments that are too large, or that the real one lacks, and can choose the wrong order."], "caution": "Some of these results are doubtful; see the notes after them.", "structure": {"cell": {"a": 5.267, "c": 18.022}, "sites": [["La", "4e", 0, 0, 0.2535], ["La", "8g", 0, 0.5, 0.0978], ["Rh", "2a", 0, 0, 0], ["Zn", "2b", 0, 0, 0.5]], "relaxed_in": "r²SCAN", "starting_structure": "a calculated one from the Alexandria database"}, "values": {"sites": {"La1": {"Vzz_1e21_V_per_m2": 2.7, "asymmetry": 0.0, "Vzz_axis": "along c", "isotope": "139La", "quadrupole_coupling_size_MHz": 13.5, "highest_NQR_line_MHz": 2.89}, "La2": {"Vzz_1e21_V_per_m2": 2.38, "asymmetry": 0.83, "Vzz_axis": "along c (towards a neighbouring La)", "isotope": "139La", "quadrupole_coupling_size_MHz": 11.8, "highest_NQR_line_MHz": 2.35}, "Rh": {"Vzz_1e21_V_per_m2": -0.7, "asymmetry": 0.0}, "Zn": {"Vzz_1e21_V_per_m2": -3.45, "asymmetry": 0.0, "isotope": "67Zn", "quadrupole_coupling_size_MHz": 10.2, "highest_NQR_line_MHz": 3.05}}}, "ground_state": {"method": "r²SCAN", "program": "dft", "energy_above_hull_meV_per_atom": 76, "magnetic_order": "antiferromagnetic"}, "notes_on_the_results": {"notes": ["At Rh and Zn, a coarser mesh of k-points may change the gradient by up to a quarter, or by 0.04 × 10²¹ V/m² where it is small.", "Where the asymmetry is near 1, Vzz's sign and axis say little."]}, "run_times": {"this_property": ["r²SCAN single point with electric field gradients (16 atoms, 392 k-points, spin-polarised): 4.1 min on 16 vCPUs (Intel Xeon).", "r²SCAN single point with electric field gradients on a coarser k-mesh as a check (16 atoms, 196 k-points, spin-polarised): 5.2 min on 4 vCPUs (Intel Xeon).", "Together these used 86 vCPU-minutes."]}}